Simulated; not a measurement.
{"formula": "ZrRhGa", "space_group": "P6_3/mmc", "property": "electric field gradients and quadrupole couplings", "method": {"name": "r²SCAN", "program": "dft", "known_error": "In our tests on 74 crystals, 83 quadrupole couplings of various elements lay typically 10% from the measured ones, and within 25% four times in five, though small ones can be far off."}, "notes": ["The gradients are for atoms at rest. Vzz is the tensor's principal value of largest size. A coupling is the size of eQVzz/h, for the isotope's tabulated quadrupole moment Q (Stone, IAEA, INDC(NDS)-0833, 2021)."], "caution": "Some of these results are doubtful; see the notes after them.", "structure": {"cell": {"a": 4.466, "c": 5.713}, "sites": [["Zr", "2a", 0, 0, 0], ["Rh", "2c", "1/3", "2/3", 0.25], ["Ga", "2d", "1/3", "2/3", 0.75]], "relaxed_in": "r²SCAN", "starting_structure": "a calculated one from the Alexandria database"}, "values": {"sites": {"Zr": {"Vzz_1e21_V_per_m2": 5.43, "asymmetry": 0.0, "isotope": "91Zr", "quadrupole_coupling_size_MHz": 23.1, "highest_NQR_line_MHz": 6.93}, "Rh": {"Vzz_1e21_V_per_m2": 12.2, "asymmetry": 0.0}, "Ga": {"Vzz_1e21_V_per_m2": 9.48, "asymmetry": 0.0, "Vzz_axis": "along c (towards a neighbouring Rh)", "isotope": "69Ga", "quadrupole_coupling_size_MHz": 39.2, "highest_NQR_line_MHz": 19.6}}}, "ground_state": {"method": "r²SCAN", "program": "dft", "energy_above_hull_meV_per_atom": 77, "magnetic_order": "none"}, "notes_on_the_results": {"notes": ["By Löwdin's projections, Ga's p orbital along the axis of Vzz holds 0.73 electrons, and the two across it 0.88 each on average. These counts move charge from anions to cations, so they compare only between sites with like neighbours, and to about 0.03 electron. In our tests an imbalance of under 0.2 electron followed the gradient poorly.", "At Zr and Rh, a coarser mesh of k-points may change the gradient by up to a quarter, or by 0.04 × 10²¹ V/m² where it is small.", "The remaining notes are on the crystal's structure and ground state.", "The crystal lies 77 meV per atom above another structure of this formula, one from the Materials Project in space group P-62m."]}, "run_times": {"this_property": ["r²SCAN single point with electric field gradients, 2 runs (6 atoms): 30 s (2,156 k-points) and 56 s (4,860 k-points) on 4 vCPUs (Intel Xeon).", "r²SCAN single point (6 atoms, 1,089 k-points): 15 s on 4 vCPUs (Intel Xeon).", "Together these used 6.7 vCPU-minutes."]}}